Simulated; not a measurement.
{"material": "HfO2 with Y on 18.8% of the cation sites and compensating vacancies on 4.69% of the O sites, stress-free", "series": ["Fluorite oxides with 6 Y on cation sites and 3 anion vacancies, in a cell of 32 formula units, stress-free: the host changes", "HfO2 with 6 X on cation sites and 3 anion vacancies, in a cell of 32 formula units, stress-free: the element X changes", "HfO2 with 2n Y on cation sites and n anion vacancies, in a cell of 32 formula units, stress-free: the number n changes"], "method": "Plane-wave PAW DFT in our DFT code, with static nuclei, in a neutral periodic cell of 32 formula units, Hf26Y6O61. Structures were searched with the learned potential PET-MAD, which also proposed the steps, and relaxed on r²SCAN+rVV10's forces at the k-point (¼, ¼, ¼). Values in r²SCAN, PBEsol and LDA are each relaxed again in that functional, on its own lattice, and HSE06's are single points on the r²SCAN+rVV10 structures. Energies, gaps and charges are taken on four k-points that include Γ, after a search for lower electronic states, which also tries spin in the main method, and in the others if the gap is narrow. A gap is between the last filled and the first empty level there, a defect's included. The smooth cutoff is centred at 570 eV, or 510 eV in HSE06. The cell's edges are free and its angles held, but for the monoclinic phase's own. The polar phase's long axis is a, its polar and spacer layers alternate along b, and its polar axis is c. Space groups are those of the pure oxides. Each phase was tested for a plateau by relaxing its atoms further, towards 0.001 eV/Å, and then its cell if they moved, and any fall of over 0.5 meV per formula unit was kept. The cations are in one fixed quasi-random arrangement. Coordinations are Hoppe's effective ones, with their weighted bond lengths. PET-MAD tried each compensating vacancy or guest anion on each site in turn, separately in each stress-free phase. With several such vacancies that reaches only a few of their arrangements, so a phase's lowest one may lie several to tens of meV per formula unit under the one that is given. The search for the tetragonal phase leans against forms in which Hf and Zr lose their eighth bond, and of two searches for a sevenfold phase, one that keeps it whole is preferred to one that half collapses. Two cells' levels are lined up by the mean electrostatic potential at their O atoms. There is no vibrational, surface or interface energy.", "known_errors": ["The checks against measurements give mean differences, for r²SCAN+rVV10 unless another method is named. Our marks were set beforehand. A value's is in brackets, and changes between compositions or stresses have to be within 50% of their size, with 80% going the right way.", "The polar phase's lattice constants, against measured ones of HfO2 with Ce, Y or Zr and of ZrO2: 0.6% off on 16 values (mark 1%). This met our marks.", "The HSE06 gap, against a film of Hf0.5Zr0.5O2: 6% too high on 1 value (mark 10%). This met our marks.", "The tetragonal phase's energy over the monoclinic's at 0 K, against the heats of that change in hot HfO2 and ZrO2: 28% too high on 2 values (mark 30%); the change is 98% off. This missed our marks.", "Whether the dopants with which one lab found a high remanent polarisation (Y, La, Sr, Ba, Nd, Sm and Er) favour polar over monoclinic HfO2, at 6.25%, more than those with a low one (Al, Ga, In, Mg, Co and Ni): 42 of 42 pairs go the right way. This met our marks. The order within either group wasn't tested.", "Which way HfO2's phases move with more Y, Sr, Ba, Mg or Ce, against experiment: 5 of 6 go the right way. This met our marks. The wrong one is Mg's.", "Other dopants weren't checked, nor the effects of vacancies or strain.", "VASP's r²SCAN+rVV10 differs by 6% on 23 energies (of 36 meV per formula unit on average).", "In undoped crystals, on 33 energies (of 47 meV per formula unit on average), the differences from the RPA are 6% for r²SCAN+rVV10, 33% for r²SCAN, 13% for PBEsol, 35% for LDA and 50% for HSE06.", "A doped cell's stress-free phases are searched twice, the second time harder. So a lower form may remain.", "Another quasi-random arrangement of the dopants changed 84 energies between phases by 24% on average, and 28 meV per formula unit at most."], "doubts": ["Some of these results are doubtful; see the notes after them."], "energy_over_the_polar_phase_meV_per_formula_unit": {"monoclinic (P2₁/c)": {"r²SCAN+rVV10": 0.6, "r²SCAN": -17.3, "PBEsol": -14.9, "HSE06": -25.5, "methods_agree_on_the_sign": "too close to tell among these, but the polar phase isn't kept in LDA"}, "antipolar orthorhombic (Pbca)": {"r²SCAN+rVV10": 2.5, "r²SCAN": 2.3, "PBEsol": 4.0, "HSE06": 4.7, "methods_agree_on_the_sign": "yes among these, but the polar phase isn't kept in LDA"}, "tetragonal (P4₂/nmc)": {"r²SCAN+rVV10": -52.6, "r²SCAN": -47.5, "PBEsol": -47.5, "HSE06": -47.9, "methods_agree_on_the_sign": "yes among these, but the polar phase isn't kept in LDA"}}, "lowest_of_these": {"r²SCAN+rVV10": "tetragonal", "r²SCAN": "tetragonal", "PBEsol": "tetragonal", "HSE06": "tetragonal"}, "r²SCAN+rVV10_over_the_polar_phase_in_two_other_quasi_random_arrangements_searched_once_meV_per_formula_unit": [{"monoclinic": -26.0, "antipolar": -46.6, "tetragonal": -98.0}, {"monoclinic": -14.4, "antipolar": -29.2, "tetragonal": -66.5}], "changes": {"from": "HfO2, stress-free", "the monoclinic (P2₁/c) phase's energy over the polar phase's, in meV per formula unit": {"r²SCAN+rVV10": 44.8, "r²SCAN": 44.4, "PBEsol": 45.9, "HSE06": 43.8, "methods_agree_on_the_sign": "yes among these, but the polar phase isn't kept in LDA"}, "the antipolar orthorhombic (Pbca) phase's energy over the polar phase's, in meV per formula unit": {"r²SCAN+rVV10": 22.3, "r²SCAN": 18.3, "PBEsol": 20.7, "HSE06": 18.1, "methods_agree_on_the_sign": "yes among these, but the polar phase isn't kept in LDA"}, "the tetragonal (P4₂/nmc) phase's energy over the polar phase's, in meV per formula unit": {"r²SCAN+rVV10": -133.9, "r²SCAN": -130.2, "PBEsol": -122.8, "HSE06": -125.1, "methods_agree_on_the_sign": "yes among these, but the polar phase isn't kept in LDA"}, "the polar phase's gap, in eV": {"r²SCAN+rVV10": -0.59, "r²SCAN": -0.54, "PBEsol": -0.45, "HSE06": -0.59, "methods_agree_on_the_sign": "yes among these, but the polar phase isn't kept in LDA"}, "the polar phase's last filled and first empty levels, in eV": {"HSE06": [0.04, -0.56]}}, "phases": {"polar orthorhombic (Pca2₁)": {"search": "PET-MAD relaxed 507 starts, of which 130 kept this phase, and r²SCAN+rVV10 refined 9.", "r²SCAN+rVV10": {"a_b_c_A": [5.206, 5.096, 5.12], "volume_per_cation_site_A3": 33.96, "by_element": {"Y": {"coordination": 7.0, "bond_A": 2.299, "bader_charge_e": 2.25}, "Hf": {"coordination": 6.5, "bond_A": 2.127, "bader_charge_e": 2.72}, "O": {"coordination": 3.4, "bond_A": 2.149, "bader_charge_e": -1.38}}, "mean_anion_shifts_from_fluorite_A": {"tetragonal_along_a": 0.236, "polar_along_c": 0.167, "antipolar_along_c": 0.168}, "rms_shift_from_the_pure_phase_A": 0.31}, "r²SCAN": {"a_b_c_A": [5.223, 5.107, 5.133]}, "PBEsol": {"a_b_c_A": [5.199, 5.092, 5.116]}, "gap_eV": {"r²SCAN+rVV10": 4.39, "r²SCAN": 4.44, "PBEsol": 3.93, "HSE06": 5.55}, "lowest_sites_found": [{"what": "anion vacancy", "bonded_sites": ["Hf", "Y", "Y"], "nearest_dopant_A": 2.0, "nearest_vacancy_A": 6.4}, {"what": "anion vacancy", "bonded_sites": ["Hf", "Hf", "Hf"], "nearest_dopant_A": 4.2, "nearest_vacancy_A": 3.0}, {"what": "anion vacancy", "bonded_sites": ["Hf", "Hf", "Hf"], "nearest_dopant_A": 3.7, "nearest_vacancy_A": 3.0}]}, "monoclinic (P2₁/c)": {"search": "PET-MAD relaxed 355 starts, of which 198 kept this phase, and r²SCAN+rVV10 refined 18.", "r²SCAN+rVV10": {"a_b_c_A": [5.311, 5.171, 5.199], "angles_deg": [90.0, 90.0, 98.6], "volume_per_cation_site_A3": 35.29, "by_element": {"Y": {"coordination": 6.5, "bond_A": 2.274, "bader_charge_e": 2.24}, "Hf": {"coordination": 6.4, "bond_A": 2.116, "bader_charge_e": 2.71}, "O": {"coordination": 3.3, "bond_A": 2.137, "bader_charge_e": -1.38}}}, "r²SCAN": {"a_b_c_A": [5.334, 5.189, 5.208], "angles_deg": [90.0, 90.0, 98.8]}, "PBEsol": {"a_b_c_A": [5.313, 5.172, 5.197], "angles_deg": [90.0, 90.0, 99.0]}, "LDA": {"a_b_c_A": [5.259, 5.126, 5.156], "angles_deg": [90.0, 90.0, 98.9]}, "gap_eV": {"r²SCAN+rVV10": 4.27, "r²SCAN": 4.32, "PBEsol": 3.78, "LDA": 3.75, "HSE06": 5.4}, "last_filled_and_first_empty_levels'_shifts_from_the_polar_phase_eV": {"HSE06": [-0.05, -0.2]}, "lowest_sites_found": [{"what": "anion vacancy", "bonded_sites": ["Hf", "Y", "Y"], "nearest_dopant_A": 2.0, "nearest_vacancy_A": 5.5}, {"what": "anion vacancy", "bonded_sites": ["Hf", "Hf", "Hf"], "nearest_dopant_A": 3.8, "nearest_vacancy_A": 5.2}, {"what": "anion vacancy", "bonded_sites": ["Hf", "Hf", "Hf"], "nearest_dopant_A": 3.6, "nearest_vacancy_A": 5.2}]}, "antipolar orthorhombic (Pbca)": {"search": "PET-MAD relaxed 315 starts, of which 215 kept this phase, and r²SCAN+rVV10 refined 12.", "r²SCAN+rVV10": {"a_b_c_A": [5.24, 5.071, 5.12], "volume_per_cation_site_A3": 34.02, "by_element": {"Y": {"coordination": 6.6, "bond_A": 2.28, "bader_charge_e": 2.25}, "Hf": {"coordination": 6.5, "bond_A": 2.124, "bader_charge_e": 2.72}, "O": {"coordination": 3.4, "bond_A": 2.143, "bader_charge_e": -1.38}}}, "r²SCAN": {"a_b_c_A": [5.252, 5.086, 5.135]}, "PBEsol": {"a_b_c_A": [5.235, 5.068, 5.116]}, "LDA": {"a_b_c_A": [5.192, 5.026, 5.072]}, "gap_eV": {"r²SCAN+rVV10": 4.48, "r²SCAN": 4.53, "PBEsol": 3.98, "LDA": 3.97, "HSE06": 5.6}, "last_filled_and_first_empty_levels'_shifts_from_the_polar_phase_eV": {"HSE06": [-0.14, -0.09]}, "lowest_sites_found": [{"what": "anion vacancy", "bonded_sites": ["Hf", "Y", "Y"], "nearest_dopant_A": 2.0, "nearest_vacancy_A": 2.8}, {"what": "anion vacancy", "bonded_sites": ["Hf", "Hf", "Hf", "Y"], "nearest_dopant_A": 2.2, "nearest_vacancy_A": 2.8}, {"what": "anion vacancy", "bonded_sites": ["Hf", "Hf", "Hf"], "nearest_dopant_A": 3.6, "nearest_vacancy_A": 3.2}]}, "tetragonal (P4₂/nmc)": {"search": "PET-MAD relaxed 219 starts, of which 216 kept this phase, and r²SCAN+rVV10 refined 18.", "r²SCAN+rVV10": {"a_b_c_A": [5.138, 5.115, 5.106], "volume_per_cation_site_A3": 33.55, "by_element": {"Y": {"coordination": 7.1, "bond_A": 2.314, "bader_charge_e": 2.26}, "Hf": {"coordination": 6.7, "bond_A": 2.136, "bader_charge_e": 2.73}, "O": {"coordination": 3.5, "bond_A": 2.158, "bader_charge_e": -1.39}}, "rms_shift_from_the_pure_phase_A": 0.35, "share_of_Hf_and_Zr_with_eight_bonds_of_those_that_vacancies_allow": 0.49}, "r²SCAN": {"a_b_c_A": [5.155, 5.127, 5.12]}, "PBEsol": {"a_b_c_A": [5.133, 5.111, 5.101]}, "LDA": {"a_b_c_A": [5.082, 5.069, 5.056]}, "gap_eV": {"r²SCAN+rVV10": 4.69, "r²SCAN": 4.72, "PBEsol": 4.15, "LDA": 4.1, "HSE06": 5.85}, "last_filled_and_first_empty_levels'_shifts_from_the_polar_phase_eV": {"HSE06": [0.05, 0.36]}, "note": "It's nearer to the cubic phase than to the tetragonal one, and that shift is from the cubic one.", "lowest_sites_found": [{"what": "anion vacancy", "bonded_sites": ["Hf", "Hf", "Hf", "Y"], "nearest_dopant_A": 2.2, "nearest_vacancy_A": 3.6}, {"what": "anion vacancy", "bonded_sites": ["Hf", "Hf", "Hf", "Y"], "nearest_dopant_A": 2.2, "nearest_vacancy_A": 3.6}, {"what": "anion vacancy", "bonded_sites": ["Hf", "Hf", "Hf", "Y"], "nearest_dopant_A": 2.2, "nearest_vacancy_A": 5.7}]}, "non-polar orthorhombic (Pbcn)": {"search": "PET-MAD relaxed 507 starts, of which 0 kept this phase, and r²SCAN+rVV10 refined 2.", "not_found": "In r²SCAN+rVV10 it relaxed to a structure nearer to the tetragonal phase. It ended 0.34 Å rms from the pure tetragonal phase, with 2 atoms over 0.7 Å from its sites, and 23% of the way to the antipolar phase. That end lies at -26.1 meV per formula unit from the polar phase."}}, "r²SCAN+rVV10_structure_of_the_polar_phase": {"cell_A": [[10.413, 0.0, 0.0], [0.0, 10.192, 0.0], [0.0, 0.0, 10.24]], "fractional_positions": {"Y": "0.0021 0.9946 0.9984; 0.2385 0.5117 0.2653; 0.5134 0.2333 0.2679; 0.4981 0.4996 0.5060; 0.4989 0.7516 0.7539; 0.7325 0.5059 0.2509", "Hf": "0.0134 0.0144 0.4861; 0.9848 0.2525 0.2472; 0.9819 0.2471 0.7451; 0.0184 0.5026 0.0011; 0.0081 0.5183 0.5037; 0.9852 0.7402 0.2446; 0.0103 0.7445 0.7598; 0.2370 0.0135 0.2471; 0.2237 0.0108 0.7371; 0.2545 0.2270 0.9820; 0.2607 0.2493 0.4910; 0.2392 0.5119 0.7461; 0.2675 0.7360 0.9995; 0.2712 0.7520 0.4998; 0.5088 0.0059 0.0106; 0.4957 0.0079 0.5163; 0.4824 0.2448 0.7562; 0.5146 0.5064 0.9963; 0.4862 0.7442 0.2429; 0.7580 0.0068 0.2385; 0.7330 0.0149 0.7634; 0.7663 0.2475 0.0019; 0.7628 0.2329 0.5000; 0.7374 0.5017 0.7544; 0.7622 0.7346 0.9861; 0.7534 0.7353 0.5006", "O": "0.1385 0.1431 0.1202; 0.1181 0.1514 0.3687; 0.1236 0.1479 0.6159; 0.1145 0.1404 0.8626; 0.0869 0.3979 0.1621; 0.1543 0.4097 0.4401; 0.0614 0.4191 0.6824; 0.1835 0.4006 0.9198; 0.1271 0.6547 0.1246; 0.1103 0.6570 0.3828; 0.1412 0.6493 0.6277; 0.1202 0.6313 0.8793; 0.0745 0.9087 0.1896; 0.1780 0.9153 0.4231; 0.0662 0.9032 0.6492; 0.1575 0.8764 0.8857; 0.3812 0.1250 0.1219; 0.3679 0.1048 0.3839; 0.3755 0.1274 0.6259; 0.3566 0.0969 0.8692; 0.3786 0.3619 0.3729; 0.3274 0.3601 0.6537; 0.4226 0.3373 0.9281; 0.3838 0.6085 0.1212; 0.3674 0.6332 0.3764; 0.3758 0.6247 0.6290; 0.3668 0.6053 0.8766; 0.3255 0.8532 0.1687; 0.4441 0.8534 0.4146; 0.3508 0.8831 0.6480; 0.4149 0.8507 0.9333; 0.6499 0.1336 0.1238; 0.6336 0.0831 0.3904; 0.6238 0.1421 0.6365; 0.6080 0.1351 0.8802; 0.5584 0.4077 0.1581; 0.6451 0.3594 0.4105; 0.5719 0.4022 0.6927; 0.6805 0.4027 0.9226; 0.6293 0.6545 0.1155; 0.6217 0.6620 0.3748; 0.6468 0.6224 0.6230; 0.6258 0.6315 0.8736; 0.5840 0.9081 0.1778; 0.6508 0.8856 0.6136; 0.6506 0.8930 0.9013; 0.8886 0.1163 0.1294; 0.8715 0.1214 0.3702; 0.8779 0.0953 0.6238; 0.8570 0.1232 0.8713; 0.8335 0.3488 0.1574; 0.9110 0.3586 0.4158; 0.8214 0.3454 0.6609; 0.9311 0.3472 0.9146; 0.8859 0.6153 0.1186; 0.8702 0.6181 0.3802; 0.8886 0.6522 0.6262; 0.8761 0.6078 0.8730; 0.8395 0.8601 0.1266; 0.8756 0.8743 0.4006; 0.8811 0.8650 0.8482"}}, "notes_on_the_results": {"doubts": ["The cell that is listed as the polar phase is strongly distorted, and lies 40% of the way to the tetragonal phase. The other energies count from it.", "In LDA, the polar phase relaxed to a structure nearer to the tetragonal phase. It ended 0.29 Å rms from the pure tetragonal phase, with 0 atoms over 0.7 Å from its sites, and 25% of the way to the polar phase.", "Of two searches for the stress-free antipolar phase, before any neutral vacancy was added, the less distorted cell was kept, which lay 12% of the way to another phase or variant. The other, at 35%, was 20 meV per formula unit lower in r²SCAN+rVV10.", "The cell that is listed as tetragonal is so only on average. It has distorted with the cell's own period, and only 49% of the Hf and Zr that could have eight bonds keep them. An undistorted tetragonal phase would lie higher."]}, "run_times": ["one phase's search with PET-MAD, and its r²SCAN+rVV10 relaxations in our DFT code, 5 runs (93 atoms): 1,507 to 4,136 s each on 4 vCPUs (AMD EPYC).", "one phase's search with PET-MAD, and its r²SCAN+rVV10 relaxations in our DFT code, 15 runs (93 atoms): 952 to 8,004 s each on 8 vCPUs (AMD EPYC).", "tighter r²SCAN+rVV10 relaxations of the phases in our DFT code, 12 runs (93 atoms): 57 to 312 s each on 8 vCPUs (AMD EPYC, Intel Xeon).", "r²SCAN+rVV10 single points in our DFT code, with a search for lower electronic states and Bader charges (93 atoms): 633 s on 16 vCPUs (AMD EPYC).", "the phases, bands and saddle relaxed again in r²SCAN, in our DFT code, with steps from PET-MAD (93 atoms): 291 s on 8 vCPUs (AMD EPYC).", "tighter r²SCAN relaxations of the phases in our DFT code (93 atoms): 389 s on 8 vCPUs (Intel Xeon).", "r²SCAN single points in our DFT code, with a search for lower electronic states (93 atoms): 261 s on 16 vCPUs (AMD EPYC).", "the phases, bands and saddle relaxed again in PBEsol, in our DFT code, with steps from PET-MAD (93 atoms): 225 s on 8 vCPUs (AMD EPYC).", "tighter PBEsol relaxations of the phases in our DFT code (93 atoms): 159 s on 8 vCPUs (AMD EPYC).", "PBEsol single points in our DFT code, with a search for lower electronic states (93 atoms): 58 s on 16 vCPUs (AMD EPYC).", "the phases, bands and saddle relaxed again in LDA, in our DFT code, with steps from PET-MAD (93 atoms): 337 s on 8 vCPUs (AMD EPYC).", "tighter LDA relaxations of the phases in our DFT code (93 atoms): 264 s on 8 vCPUs (Intel Xeon).", "LDA single points in our DFT code, with a search for lower electronic states (93 atoms): 37 s on 16 vCPUs (AMD EPYC).", "HSE06 single points in our DFT code, with a search for lower electronic states (93 atoms): 52 s on one H200.", "r²SCAN+rVV10 single points in our DFT code, with a search for lower electronic states, 2 runs (93 atoms): 124 to 154 s each on 16 vCPUs (AMD EPYC)."]}